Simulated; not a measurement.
{"formula": "SrVTeO6", "space_group": "P312", "property": "orbital make-up of the electronic states", "method": {"name": "r²SCAN, with Löwdin's projections of the states", "program": "our DFT code", "known_error": "In our tests on 61 crystals, our DFT code and VASP agreed within 0.05 eV on a centre and 1 point on a share nine times in ten, but another choice of orbitals often changes a share by 10 to 60% of itself, and typically moves a centre by 0.1 eV, or by 0.3 for an early metal's d and 0.7 for a metal's p."}, "notes": ["Our DFT code projects the states on free atoms' orbitals, made orthogonal by Löwdin's method, and our own script averages over energy, so counts and shares are approximate.", "A shell's centre is the mean energy of the middle 80% of its filled states, over all its element's atoms, and its marks are the means around their 10% and 90% points. Its count includes its share of the bonds, so a formally empty shell has one too.", "What a shell has below the lowest energy that is counted, as in the 2s bands of N, O and F, is left out, so its count can be short.", "Energies are from the valence-band top, and states are counted down to −12 eV, or −17 for Te 5s. A shell may have gaps between its marks, so its centre is a mean and needn't be a level. Weight in a distant band can pull a mark far out, and the centre too.", "The shares of the highest filled and the lowest empty state are means over any states that are degenerate with them. Those within 0.3 eV can differ, since a flatter band nearby can outweigh that state.", "The rest of the states lies in shells that aren't named, such as most elements' outer s, or in no orbital, as between the atoms. Most metals' empty p shells aren't projected on, so their neighbours' counts and shares take in part of that weight.", "The empty d shell of Sr is projected on for the shares, and not for the counts.", "The d shell of Sr is wide enough to take in part of the neighbours' states, so its weight in the filled states can be too high.", "These states are calculated without spin–orbit coupling, which would split Te 5p.", "The remaining notes are on the crystal's structure and ground state.", "r²SCAN can choose the wrong magnetic order, or give one to a crystal that really has none."], "caution": "The crystal's structure or ground state is in some doubt; see the notes after the results.", "values": {"filled_shells": {"V 3d": {"electrons_per_atom": 2.9, "centre_eV": -3.73, "lower_mark_eV": -6.7, "upper_mark_eV": -0.1}, "Te 5s": {"electrons_per_atom": 0.7, "centre_eV": -10.69, "lower_mark_eV": -10.9, "upper_mark_eV": -7.9}, "Te 5p": {"electrons_per_atom": 1.2, "centre_eV": -6.94, "lower_mark_eV": -7.2, "upper_mark_eV": -5.4}, "O 2p": {"electrons_per_atom": 5.0, "centre_eV": -4.04, "lower_mark_eV": -6.8, "upper_mark_eV": -2.5}}, "shares_within_0.3_eV_of_the_valence_band_top_percent": {"V 3d": 72, "O 2p": 22, "Te 5s": 2, "Te 5p": 1, "Sr 4d": 1, "the rest": 2}, "shares_within_0.3_eV_of_the_conduction_band_bottom_percent": {"V 3d": 74, "O 2p": 21, "Te 5s": 2, "Te 5p": 1, "Sr 4d": 1, "the rest": 2}, "shares_of_the_highest_filled_state_percent": {"V 3d": 72, "O 2p": 24, "Te 5p": 1, "Te 5s": 1, "the rest": 1}, "shares_of_the_lowest_empty_state_percent": {"V 3d": 75, "O 2p": 18, "Te 5s": 3, "Sr 4d": 1, "Te 5p": 1, "the rest": 2}}, "structure": {"cell": {"a": 5.165, "c": 5.351}, "sites": [["Sr", "1a", 0, 0, 0], ["V", "1d", "1/3", "2/3", 0.5], ["Te", "1f", "2/3", "1/3", 0.5], ["O", "6l", 0.388, 0.0004, 0.7026]], "relaxed_in": "r²SCAN", "starting_structure": "a calculated one, made by putting other elements into a structure from the Materials Project or the Crystallography Open Database and relaxing it with the learned potential PET-OMat"}, "ground_state": {"method": "r²SCAN", "program": "our DFT code", "energy_above_hull_meV_per_atom": 22, "magnetic_order": "antiferromagnetic"}, "notes_on_the_results": {"notes": ["The remaining notes are on the crystal's structure and ground state.", "Without a U, the gap in r²SCAN of a compound with moments on an open d shell can be several times too narrow."]}, "run_times": {"this_property": ["Our DFT code, r²SCAN single point with density of states, 2 runs (18 atoms, 175 k-points, 768-point k-mesh for the density of states, spin-polarised): 94 s to 2.4 min each on 16 vCPUs (AMD EPYC).", "Of these, the runs added for the analysis of the shells (methods run: r²SCAN) used 25 vCPU-minutes.", "Of these, the runs added for the analysis of the band edges (methods run: r²SCAN) used 39 vCPU-minutes.", "A calculation may also rest on runs that weren't added for it."]}}